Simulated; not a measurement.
{"formula": "TaO(AsO4)", "space_group": "Pnma", "property": "dielectric response", "method": {"name": "r²SCAN perturbation theory, at 0 K", "program": "dft"}, "notes": ["The indices and the reflectance, at normal incidence, hold well below the gap and above the vibrations, and the polarisability is by Clausius and Mossotti's relation. A single permittivity is a mean over directions, and the single index and the reflectance follow from the mean electronic permittivity. The principal indices are listed lowest first, and the birefringence is their spread.", "Tensors have x along a and y in the plane of a and b, and a Born tensor is that of the atom at its site's listed position, with a row for each direction of the field. An element's sites are numbered in the structure's order.", "The listed frequencies are harmonic, at Γ and transverse, with each degenerate set given once, and a negative one is imaginary. Stability away from Γ wasn't calculated.", "The values leave out spin–orbit coupling.", "The remaining notes are on the crystal's structure and ground state.", "In a wide-gap oxide of Ti, V, Nb, Ta, Mo or W, the gap in r²SCAN is typically 0 to 15% below the measured edge of absorption, by our tests."], "caution": "The crystal's structure or ground state is in some doubt; see the notes after the results.", "structure": {"cell": {"a": 11.662, "b": 5.508, "c": 6.874}, "sites": [["Ta", "4c", 0.0589, 0.25, 0.161], ["As", "4c", 0.346, 0.25, 0.9723], ["O", "4a", 0, 0, 0], ["O", "4c", 0.2049, 0.25, 0.0183], ["O", "4c", 0.4142, 0.25, 0.1866], ["O", "8d", 0.1229, 0.0008, 0.3483]], "relaxed_in": "r²SCAN", "starting_structure": "a calculated one from the Materials Project"}, "values": {"static_permittivity": null, "electronic_permittivity": 3.54, "ionic_permittivity": null, "refractive_index": 1.88, "principal_refractive_indices": [1.838, 1.872, 1.93], "birefringence": 0.092, "reflectance_below_the_gap": 0.093, "electronic_polarisability_Å3_per_formula_unit": 12.1, "static_permittivity_tensor": null, "electronic_permittivity_tensor": [[3.38, 0, 0], [0, 3.72, 0], [0, 0, 3.5]], "born_charges_e": [{"site": "Ta", "mean": 7.84, "tensor": [[7.03, 0, 0.13], [0, 8.79, 0], [0.06, 0, 7.71]]}, {"site": "As", "mean": 4.7, "tensor": [[5.04, 0, 0.02], [0, 4.34, 0], [-0.39, 0, 4.72]]}, {"site": "O1", "mean": -3.12, "tensor": [[-1.74, -1.42, -1.13], [-1.7, -4.65, -2.72], [-1.15, -2.35, -2.97]]}, {"site": "O2", "mean": -2.45, "tensor": [[-4.58, 0, 1.45], [0, -1.13, 0], [1.24, 0, -1.65]]}, {"site": "O3", "mean": -2.3, "tensor": [[-2.82, 0, -1.5], [0, -1.11, 0], [-1.87, 0, -2.96]]}, {"site": "O4", "mean": -2.34, "tensor": [[-1.47, 0.72, -0.59], [0.8, -3.12, 1.57], [-0.67, 1.54, -2.42]]}], "infrared_active_frequencies_cm-1": [-62, 70, 147, 165, 169, 185, 192, 194, 219, 225, 239, 249, 255, 260, 279, 313, 317, 327, 366, 390, 393, 401, 402, 434, 452, 635, 746, 765, 830, 852, 859, 993, 998, 1074, 1080], "permittivity_that_each_adds": null, "other_optical_frequencies_cm-1": [-66, 37, 38, 49, 89, 92, 102, 118, 125, 127, 159, 172, 190, 195, 217, 218, 218, 234, 244, 260, 268, 272, 292, 307, 312, 322, 331, 340, 343, 399, 407, 407, 409, 411, 417, 436, 633, 829, 856, 856, 857, 859, 868, 996, 1032, 1052], "highest_polar_longitudinal_frequency_cm-1": 1082}, "ground_state": {"method": "r²SCAN", "program": "dft", "energy_above_hull_meV_per_atom": 9, "magnetic_order": "none"}, "notes_on_the_results": {"notes": ["The static permittivity is too unsure to count as a result. A vibration at Γ is imaginary, at 66i cm⁻¹, so in r²SCAN the crystal would distort, unless zero-point motion or heat holds it. The ions' response holds only at a minimum. Moving the atoms along the vibration at 66i cm⁻¹ would lower the space group to P2_12_12_1. From the electrons and the real vibrations alone, the static permittivity would be 12.8 along a, 23.3 along b and 14.9 along c, with a mean of 17.0.", "The lowest optical vibration's kinetic energy is 92% O, and the highest one's 93% O.", "By site, the lowest vibration's kinetic energy is 61% O4 and 27% O1.", "The structure's symmetry forbids piezoelectricity.", "The remaining notes are on the crystal's structure and ground state.", "The crystal lies 9 meV per atom above another structure of this formula, one from our own calculations in space group Cmc2_1."], "on_the_method": {"known_error": "In our tests against measurements, in r²SCAN, electronic permittivities under 5, in transition metals' compounds, were typically 10% off (4 crystals)."}}, "run_times": {"this_property": ["r²SCAN DFPT Γ-point phonons, permittivity and Born charges with their ground state (28 atoms, 24 k-points, further k-points of its own for the field's response): 2.4 min on 16 vCPUs (Intel Xeon)."]}}